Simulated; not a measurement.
{"formula": "CrTe2", "space_group": "P-3m1", "property": "magnetic ground state among collinear orders", "method": {"name": "r²SCAN+rVV10", "program": "dft", "known_error": "On metals of V to Ni other than oxides and halides in our tests, it told rightly whether a magnet has a net moment or is an antiferromagnet in 82 of 96, made strong magnets' net moments 14% too large on average, and gave moments to 13 of 22 that have no magnetic order. Its competing phases and elements may have used any of our builds. Put on one zero, their energies agreed within 0.13 meV per atom in nine of ten, but about one magnetic run in fifty ended in another state."}, "notes": ["The moments are spins alone, and a site's is that within a sphere whose radius is about 0.4 of its atom's shortest bond.", "The values with spin–orbit coupling rest on a further run, with no atom moved and the spins started along c. All the others leave it out.", "The polarisation is averaged over about 0.1 eV.", "Moments that are too large can reverse the polarisation's sign, as they do in iron.", "In our tests, without rVV10, r²SCAN made most magnetic metals' net moments too large, a few by over half. A weak moment can be several times too large, and even a large one may not be real.", "r²SCAN's large moments on Cr made several metals' volumes over 5% too large in our tests."], "caution": "Some of these results are doubtful; see the notes after them.", "values": {"magnetic_order": "ferromagnetic", "kind_of_order_is_decided_in_this_method": false, "net_moment_μB_per_formula_unit": 2.56, "magnetisation_T": 0.38, "site_moments_μB": {"Cr": 2.96, "Te": -0.19}, "spin_polarisation_at_fermi_level_percent": 29, "with_spin_orbit": {"sizes_of_spin_moments_μB": {"Cr": 2.96, "Te": 0.19}, "net_spin_moment_μB_per_formula_unit": 2.57}, "without_it_on_the_same_k_points": {"sizes_of_spin_moments_μB": {"Cr": 2.95, "Te": 0.2}, "net_spin_moment_μB_per_formula_unit": 2.54}, "list_of_orders": [{"order": "parallel spins", "energy_meV_per_magnetic_atom": 0}, {"order": "spins opposed in none of the Cr–Cr pairs at 3.84 Å, all at 6.12 Å and none at 6.64 Å", "energy_meV_per_magnetic_atom": 8.9}, {"order": "spins opposed in 1/3 of the Cr–Cr pairs at 3.84 Å, none at 6.12 Å and 2/3 at 6.64 Å", "energy_meV_per_magnetic_atom": 49}, {"order": "spins opposed in 2/3 of the Cr–Cr pairs at 3.84 Å, none at 6.12 Å and 1/3 at 6.64 Å", "energy_meV_per_magnetic_atom": 86}]}, "measured": ["Measured: saturation moment per atom 0.7 μB (magnetisation).", "Measured: saturation moment per atom 0.5667 μB."], "structure": {"cell": {"a": 3.837, "c": 6.116}, "sites": [["Cr", "1a", 0, 0, 0], ["Te", "2d", "1/3", "2/3", 0.2517]], "relaxed_in": "r²SCAN+rVV10", "starting_structure": "a calculated one from the Materials Project"}, "ground_state": {"method": "r²SCAN+rVV10", "program": "dft", "energy_above_hull_meV_per_atom": 18}, "notes_on_the_results": {"notes": ["By their coarse meshes of k-points, the list's energies can be several meV off.", "The magnetic order is undecided, since the lowest states are too close to rank with confidence. One of them has opposed spins and no net moment, and the values are for another.", "This is the lowest state found from eight collinear starts. The list's distances and energies, per Cr, are from rougher runs with fewer k-points, on the structure relaxed from parallel spins. With the two compared states relaxed and with the full k-points, the best other state lies 2.4 meV per Cr higher. The list leaves out further states, from +89 up.", "The best other state, which lay at +8.9 meV per Cr in the rougher runs, has relaxed into a structure that differs from the ground state's by a strain of up to 1.7%. A start with parallel spins that is relaxed from there reaches no clearly lower form."]}}